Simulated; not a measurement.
{"formula": "Ag2FeNpO6", "space_group": "C2/m", "property": "Bader charges", "method": {"name": "r²SCAN+U (U = 2.5 eV on Fe and 1 eV on Np), with Bader's analysis of the density", "program": "our DFT code", "known_error": "In our tests on over 100 crystals, our DFT code's and VASP's mean charges of an element differed by 0.01 e in the median, and by about 0.3 e at most, in perchlorates, where our DFT code's match a calculation with all the electrons."}, "notes": ["A Bader charge is not an oxidation state: in a salt it's usually smaller, and in an alloy it also counts how the atoms share the space.", "Our own script averages the atoms' charges, and gives any maximum of the density on a bond between two like atoms of a non-metal or metalloid to those atoms.", "The values leave out spin–orbit coupling.", "The remaining notes are on the crystal's structure and ground state.", "In our tests on oxides, the gap in r²SCAN with a U missed measured ones by 0.5 eV on average, and was about as often too wide as too narrow.", "With spin–orbit coupling a gap in r²SCAN+U is usually too narrow, so it needn't be nearer the real one than the gap without.", "r²SCAN+U can choose the wrong magnetic order, or give one to a crystal that really has none."], "structure": {"cell": {"a": 9.585, "b": 5.681, "c": 5.534, "beta": 125.16}, "sites": [["Ag", "4i", 0.2483, 0, 0.7577], ["Fe", "2a", 0, 0, 0], ["Np", "2d", 0, 0.5, 0.5], ["O", "4i", 0.2496, 0, 0.3434], ["O", "8j", 0.0485, 0.248, 0.7995]], "relaxed_in": "r²SCAN+U (U = 2.5 eV on Fe and 1 eV on Np)", "starting_structure": "a calculated one from the Alexandria database"}, "values": {"mean_charges_e": {"Ag": 0.75, "Fe": 1.98, "Np": 2.9, "O": -1.06}, "mean_basin_volumes_Å3": {"Ag": 16.6, "Fe": 7.5, "Np": 12.9, "O": 11.6}}, "ground_state": {"method": "r²SCAN+U", "program": "our DFT code", "energy_above_hull_meV_per_atom": 82, "magnetic_order": "antiferromagnetic"}, "run_times": {"this_property": ["Our DFT code, r²SCAN+U single point with Bader charges (20 atoms, 150 k-points, spin-polarised): 23 s on 16 vCPUs (AMD EPYC)."]}}